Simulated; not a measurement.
{"formula": "MgIn2SnAs4", "space_group": "I-42m", "property": "point defect", "of": {"defect": "In on Mg's site"}, "method": {"name": "DD-RSH-CAM supercell at one k-point, with the atoms held where r²SCAN+rVV10 left them after a search in PBEsol, and corrected for its size", "program": "VASP 6.6.1, with our DFT code for the band gap and the permittivities, and pydefect 0.10.1 for the correction", "known_error": "This sort of defect wasn't checked systematically, but donors' levels deeper than 0.1 eV were 0.4 eV from measured ones on average, and anion vacancies' 0.2 eV."}, "notes": ["Charges from +1 to −1 were calculated, in a supercell of 48 atoms whose images lie 11.3 Å apart. There, at one mean-value k-point, away from Γ, VASP relaxed ten defect structures with PBEsol, and then, with r²SCAN+rVV10, the best at each charge that the defect held. A relaxation stops, often at its first step in the second functional, once it is predicted to gain under 4 meV more in the first or 8 meV in the second, and that gain is counted. One that runs out of steps may have up to 50 meV left. The size correction (after Kumagai and Oba) uses a static permittivity of 13.5 to 13.7 by axis.", "Only the nearest neighbours are listed, so longer bonds may be left out.", "A shallow level's depth isn't the hybrid's own, since the model takes its mass and permittivity from the study in r²SCAN."], "caution": "Some of these results are doubtful; see the notes after them.", "values": {"host_band_gap_eV": 1.04, "stable_charges": [1, 0], "transition_levels": [{"charges": "+1/0", "above_valence_band_eV": 1.04, "below_conduction_band_eV": 0.0, "kind": "shallow donor"}]}, "structure": {"cell": {"a": 6.075, "c": 12.02}, "sites": [["Mg", "2a", 0, 0, 0], ["In", "4d", 0, 0.5, 0.25], ["Sn", "2b", 0, 0, 0.5], ["As", "8i", 0.2493, 0.2493, 0.1229]], "relaxed_in": "r²SCAN+rVV10", "starting_structure": "a calculated one, made by putting other elements into a structure from the Materials Project or the Crystallography Open Database and relaxing it with the learned potential PET-OMat"}, "ground_state": {"method": "r²SCAN+rVV10", "program": "our DFT code", "energy_above_hull_meV_per_atom": 0, "magnetic_order": "none"}, "notes_on_the_results": {"notes": ["VASP then ran DD-RSH-CAM on two of the defect's structures and on the perfect cell, with the atoms held. Those are the states that were stable in r²SCAN or might become so, and the hybrid hasn't tested any other charge. The valence-band top is the perfect cell's highest level, moved by r²SCAN's step from its k-point to the true top, and the gap of 1.0 eV is DD-RSH-CAM's by our DFT code. These values leave out spin–orbit coupling, which narrows the ground state's gap by 0.10 eV. DD-RSH-CAM's share of exact exchange falls from 100% at short range to 9% at long range, which is the inverse of the crystal's electronic permittivity, and is half way between at 0.4 Å.", "As the Fermi level rises through the gap, the defect's charge goes from +1 to 0. (+1/0) is shallow: no deeper state of its electron was found, and a hydrogen-like model with a calculated band mass of 0.077 free-electron masses binds it by under 0.01 eV. No negative state was found to be stable in the gap.", "Counting from the valence-band top, the study from r²SCAN+rVV10's energies, in HSE06's gap of 0.9 eV, has (+1/0) shallow, under 0.01 eV from the conduction-band bottom by a hydrogen-like model.", "At a charge of +1, it has 4 As at 2.65 Å, where Mg had 4 As at 2.60 Å.", "At a charge of −1 the extra electrons spread widely from each of the search's usual starting structures that settled in PBEsol, whose conduction band lies too low. So four distorted starting structures were relaxed again at a k-point where that band lies 0.29 eV higher. The lowest structure that kept those electrons localised gave no such state back at the usual k-point, with its atoms held. A DX centre isn't ruled out.", "The remaining notes are on the crystal's structure and ground state.", "At its size, the gap in r²SCAN+rVV10 is typically 20 to 40% too narrow, by our tests, and can be under half the real one."]}, "run_times": {"this_property": ["Our DFT code, r²SCAN DFPT permittivity and Born charges with their ground state (8 atoms, 200 k-points, further k-points of its own for the field's response): 39 s on 16 vCPUs (AMD EPYC).", "Our DFT code, RPA@r²SCAN dielectric matrix at one q-point with its ground state (8 atoms, 4 k-points, 925 empty bands, 150 eV screening cutoff): 19 s on 16 vCPUs (AMD EPYC).", "Our DFT code, DD-RSH-CAM single point (8 atoms, 75 k-points): 44 s on 16 vCPUs (AMD EPYC).", "Our DFT code, r²SCAN single point, 2 runs (8 atoms): 7 s (75 k-points) and 7 s (200 k-points) on 4 vCPUs.", "Our DFT code, r²SCAN single point with band energies, 3 runs (8 atoms): from 8 s (5×5×5 k-mesh, bands at 3 k-points) to 20 s (5×5×5 k-mesh, bands at 70 k-points) on 4 vCPUs, summing to 36 s.", "Our DFT code, HSE06 single point (8 atoms, 75 k-points): 20 s on 16 vCPUs (AMD EPYC).", "Our DFT code, r²SCAN DFPT Γ-point phonons, permittivity and Born charges with their ground state (8 atoms, 200 k-points, further k-points of its own for the field's response): 6 s on one H100 GPU.", "pydefect, finite-size charge corrections, 13 runs: 2 to 3 s each on 4 vCPUs (AMD EPYC), summing to 28 s.", "Its runs, timed or not, include those on the perfect crystal, and the semilocal search for the defect's structures."]}}